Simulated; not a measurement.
{"formula": "SrV2O(PO4)2", "space_group": "Pnma", "property": "infrared spectrum", "method": {"name": "r²SCAN+U (U = 1 eV on V), from the harmonic vibrations at Γ and the Born charges, with those charges from Berry phases, and with the electronic permittivity in HSE06", "program": "dft", "known_error": "In our tests of r²SCAN on 200 measured infrared and Raman lines of 41 crystals, half of the frequencies were within 1.6% and nine in ten within 7%, soft ones worst, but no intensity was compared with a measurement; none of those tests was on a magnet."}, "notes": ["In our tests HSE06's electronic permittivity was 5% below the measured one in MnO, and 7 to 25% below PBEsol+U's in four oxides.", "By symmetry, the optical modes are 24Ag + 15B1g + 24B2g + 15B3g, seen in Raman spectra alone; 26B1u + 17B2u + 26B3u, seen in infrared spectra alone; and 18Au, seen in neither.", "Only a few kinds of bond are examined in naming a mode's motion, so it may also stretch others.", "The lines are at their harmonic, transverse frequencies. Stability away from Γ wasn't calculated. Intensities are areas, averaged over directions and for a mole of the formula as it's written. A relative one has the largest as 100, and is null where symmetry forbids the line. Brackets give the direction of the field that is absorbed. Only the main shares of the kinetic energy are given.", "The remaining notes are on the crystal's structure and ground state.", "In our tests on oxides, the gap in r²SCAN with a U missed measured ones by 0.5 eV on average, and was about as often too wide as too narrow.", "r²SCAN+U can choose the wrong magnetic order, or give one to a crystal that really has none."], "caution": "The crystal's structure or ground state is in some doubt; see the notes after the results.", "values": {"infrared_active_lines": 69, "strongest_line_cm-1": 1068, "its_intensity_km_per_mol": 1475, "total_intensity_km_per_mol": 11979, "highest_polar_longitudinal_frequency_cm-1": 1250, "lines": [{"frequency_cm-1": 43, "symmetry": "B3u (∥ a)", "relative_intensity": 0, "raman_active": false, "kinetic_energy": "O 43%, Sr 22%, V 18%"}, {"frequency_cm-1": 43, "symmetry": "B2g", "relative_intensity": null, "raman_active": true, "kinetic_energy": "Sr 55%, O 28%, P 15%"}, {"frequency_cm-1": 55, "symmetry": "B1u (∥ c)", "relative_intensity": 0, "raman_active": false, "kinetic_energy": "O 40%, Sr 33%, V 17%"}, {"frequency_cm-1": 67, "symmetry": "Ag", "relative_intensity": null, "raman_active": true, "kinetic_energy": "Sr 76%"}, {"frequency_cm-1": 68, "symmetry": "B3u (∥ a)", "relative_intensity": 0, "raman_active": false, "kinetic_energy": "Sr 46%, V 23%, O 20%"}, {"frequency_cm-1": 71, "symmetry": "Au", "relative_intensity": null, "raman_active": false, "kinetic_energy": "Sr 44%, O 27%, V 22%"}, {"frequency_cm-1": 87, "symmetry": "Ag", "relative_intensity": null, "raman_active": true, "kinetic_energy": "O 69%, Sr 15%"}, {"frequency_cm-1": 88, "symmetry": "B3g", "relative_intensity": null, "raman_active": true, "kinetic_energy": "Sr 58%, O 32%"}, {"frequency_cm-1": 96, "symmetry": "B1g", "relative_intensity": null, "raman_active": true, "kinetic_energy": "Sr 49%, O 44%"}, {"frequency_cm-1": 97, "symmetry": "B1u (∥ c)", "relative_intensity": 3, "raman_active": false, "kinetic_energy": "Sr 55%, O 23%"}, {"frequency_cm-1": 99, "symmetry": "Au", "relative_intensity": null, "raman_active": false, "kinetic_energy": "O 45%, V 26%, P 17%"}, {"frequency_cm-1": 103, "symmetry": "B2u (∥ b)", "relative_intensity": 0, "raman_active": false, "kinetic_energy": "O 75%, Sr 18%", "motion": "turns PO₄ groups"}, {"frequency_cm-1": 109, "symmetry": "B3g", "relative_intensity": null, "raman_active": true, "kinetic_energy": "O 84%", "motion": "turns PO₄ groups"}, {"frequency_cm-1": 110, "symmetry": "B2u (∥ b)", "relative_intensity": 6, "raman_active": false, "kinetic_energy": "O 47%, Sr 30%, V 18%"}, {"frequency_cm-1": 114, "symmetry": "B3u (∥ a)", "relative_intensity": 0, "raman_active": false, "kinetic_energy": "O 70%, V 15%", "motion": "turns PO₄ groups"}, {"frequency_cm-1": 116, "symmetry": "B1g", "relative_intensity": null, "raman_active": true, "kinetic_energy": "O 69%, Sr 28%", "motion": "turns PO₄ groups"}, {"frequency_cm-1": 120, "symmetry": "Au", "relative_intensity": null, "raman_active": false, "kinetic_energy": "O 90%", "motion": "turns PO₄ groups"}, {"frequency_cm-1": 122, "symmetry": "B2g", "relative_intensity": null, "raman_active": true, "kinetic_energy": "Sr 51%, O 40%"}, {"frequency_cm-1": 125, "symmetry": "B1u (∥ c)", "relative_intensity": 1, "raman_active": false, "kinetic_energy": "O 57%, Sr 26%"}, {"frequency_cm-1": 126, "symmetry": "B2g", "relative_intensity": null, "raman_active": true, "kinetic_energy": "Sr 47%, O 43%"}, {"frequency_cm-1": 128, "symmetry": "Ag", "relative_intensity": null, "raman_active": true, "kinetic_energy": "Sr 74%, O 19%"}, {"frequency_cm-1": 133, "symmetry": "B1g", "relative_intensity": null, "raman_active": true, "kinetic_energy": "O 86%", "motion": "turns PO₄ groups"}, {"frequency_cm-1": 140, "symmetry": "B1u (∥ c)", "relative_intensity": 2, "raman_active": false, "kinetic_energy": "O 46%, Sr 26%, P 21%", "motion": "shifts PO₄ groups"}, {"frequency_cm-1": 143, "symmetry": "B3g", "relative_intensity": null, "raman_active": true, "kinetic_energy": "O 79%", "motion": "turns PO₄ groups"}, {"frequency_cm-1": 146, "symmetry": "Au", "relative_intensity": null, "raman_active": false, "kinetic_energy": "V 50%, O 26%, Sr 22%"}, {"frequency_cm-1": 154, "symmetry": "B2u (∥ b)", "relative_intensity": 4, "raman_active": false, "kinetic_energy": "V 58%, O 31%"}, {"frequency_cm-1": 154, "symmetry": "Ag", "relative_intensity": null, "raman_active": true, "kinetic_energy": "O 74%"}, {"frequency_cm-1": 154, "symmetry": "B2g", "relative_intensity": null, "raman_active": true, "kinetic_energy": "O 75%", "motion": "turns PO₄ groups"}, {"frequency_cm-1": 158, "symmetry": "B3u (∥ a)", "relative_intensity": 2, "raman_active": false, "kinetic_energy": "O 51%, Sr 28%, P 20%", "motion": "shifts PO₄ groups"}, {"frequency_cm-1": 163, "symmetry": "B3g", "relative_intensity": null, "raman_active": true, "kinetic_energy": "O 59%, V 27%"}, {"frequency_cm-1": 166, "symmetry": "B3u (∥ a)", "relative_intensity": 4, "raman_active": false, "kinetic_energy": "Sr 56%, O 27%"}, {"frequency_cm-1": 172, "symmetry": "B1g", "relative_intensity": null, "raman_active": true, "kinetic_energy": "O 51%, V 33%"}, {"frequency_cm-1": 174, "symmetry": "B2u (∥ b)", "relative_intensity": 2, "raman_active": false, "kinetic_energy": "O 48%, V 38%"}, {"frequency_cm-1": 178, "symmetry": "Au", "relative_intensity": null, "raman_active": false, "kinetic_energy": "O 61%, V 23%"}, {"frequency_cm-1": 187, "symmetry": "B2g", "relative_intensity": null, "raman_active": true, "kinetic_energy": "O 65%, P 21%", "motion": "shifts PO₄ groups"}, {"frequency_cm-1": 189, "symmetry": "B1u (∥ c)", "relative_intensity": 2, "raman_active": false, "kinetic_energy": "O 43%, V 36%"}, {"frequency_cm-1": 190, "symmetry": "Ag", "relative_intensity": null, "raman_active": true, "kinetic_energy": "O 63%, P 23%", "motion": "shifts PO₄ groups"}, {"frequency_cm-1": 193, "symmetry": "Au", "relative_intensity": null, "raman_active": false, "kinetic_energy": "V 54%, O 43%"}, {"frequency_cm-1": 200, "symmetry": "B1u (∥ c)", "relative_intensity": 3, "raman_active": false, "kinetic_energy": "O 52%, P 18%, V 16%"}, {"frequency_cm-1": 211, "symmetry": "B2u (∥ b)", "relative_intensity": 2, "raman_active": false, "kinetic_energy": "O 56%, V 38%"}, {"frequency_cm-1": 218, "symmetry": "B1g", "relative_intensity": null, "raman_active": true, "kinetic_energy": "O 71%, P 16%"}, {"frequency_cm-1": 223, "symmetry": "Ag", "relative_intensity": null, "raman_active": true, "kinetic_energy": "O 49%, V 22%, P 22%", "motion": "shifts PO₄ groups"}, {"frequency_cm-1": 224, "symmetry": "B2g", "relative_intensity": null, "raman_active": true, "kinetic_energy": "O 60%, P 24%"}, {"frequency_cm-1": 227, "symmetry": "B3u (∥ a)", "relative_intensity": 0, "raman_active": false, "kinetic_energy": "O 64%, P 19%", "motion": "shifts PO₄ groups"}, {"frequency_cm-1": 228, "symmetry": "B3g", "relative_intensity": null, "raman_active": true, "kinetic_energy": "O 66%, P 21%", "motion": "shifts PO₄ groups"}, {"frequency_cm-1": 229, "symmetry": "B1u (∥ c)", "relative_intensity": 11, "raman_active": false, "kinetic_energy": "O 61%, V 26%"}, {"frequency_cm-1": 233, "symmetry": "B2u (∥ b)", "relative_intensity": 0, "raman_active": false, "kinetic_energy": "O 61%, V 37%"}, {"frequency_cm-1": 233, "symmetry": "B3u (∥ a)", "relative_intensity": 5, "raman_active": false, "kinetic_energy": "O 75%, V 16%", "motion": "turns PO₄ groups"}, {"frequency_cm-1": 234, "symmetry": "Au", "relative_intensity": null, "raman_active": false, "kinetic_energy": "O 74%, V 25%"}, {"frequency_cm-1": 236, "symmetry": "B2g", "relative_intensity": null, "raman_active": true, "kinetic_energy": "O 58%, Sr 16%, V 16%"}, {"frequency_cm-1": 239, "symmetry": "Ag", "relative_intensity": null, "raman_active": true, "kinetic_energy": "O 82%", "motion": "turns PO₄ groups"}, {"frequency_cm-1": 256, "symmetry": "B1u (∥ c)", "relative_intensity": 0, "raman_active": false, "kinetic_energy": "O 71%, V 17%"}, {"frequency_cm-1": 259, "symmetry": "Ag", "relative_intensity": null, "raman_active": true, "kinetic_energy": "V 51%, O 40%"}, {"frequency_cm-1": 260, "symmetry": "B2g", "relative_intensity": null, "raman_active": true, "kinetic_energy": "V 49%, O 39%"}, {"frequency_cm-1": 261, "symmetry": "B3g", "relative_intensity": null, "raman_active": true, "kinetic_energy": "O 91%", "motion": "turns PO₄ groups"}, {"frequency_cm-1": 264, "symmetry": "B3u (∥ a)", "relative_intensity": 6, "raman_active": false, "kinetic_energy": "V 45%, O 45%"}, {"frequency_cm-1": 265, "symmetry": "Au", "relative_intensity": null, "raman_active": false, "kinetic_energy": "V 52%, O 40%"}, {"frequency_cm-1": 266, "symmetry": "B2u (∥ b)", "relative_intensity": 2, "raman_active": false, "kinetic_energy": "O 57%, V 34%"}, {"frequency_cm-1": 268, "symmetry": "B1g", "relative_intensity": null, "raman_active": true, "kinetic_energy": "O 86%"}, {"frequency_cm-1": 286, "symmetry": "B2u (∥ b)", "relative_intensity": 4, "raman_active": false, "kinetic_energy": "V 59%, O 40%"}, {"frequency_cm-1": 289, "symmetry": "Au", "relative_intensity": null, "raman_active": false, "kinetic_energy": "V 56%, O 42%"}, {"frequency_cm-1": 291, "symmetry": "B1u (∥ c)", "relative_intensity": 10, "raman_active": false, "kinetic_energy": "O 74%, V 20%"}, {"frequency_cm-1": 292, "symmetry": "Ag", "relative_intensity": null, "raman_active": true, "kinetic_energy": "O 68%, V 22%"}, {"frequency_cm-1": 299, "symmetry": "B2g", "relative_intensity": null, "raman_active": true, "kinetic_energy": "O 62%, V 27%"}, {"frequency_cm-1": 308, "symmetry": "B3u (∥ a)", "relative_intensity": 0, "raman_active": false, "kinetic_energy": "O 65%, V 27%"}, {"frequency_cm-1": 319, "symmetry": "Ag", "relative_intensity": null, "raman_active": true, "kinetic_energy": "O 79%"}, {"frequency_cm-1": 325, "symmetry": "B1u (∥ c)", "relative_intensity": 1, "raman_active": false, "kinetic_energy": "V 80%, O 18%"}, {"frequency_cm-1": 328, "symmetry": "B3u (∥ a)", "relative_intensity": 0, "raman_active": false, "kinetic_energy": "V 65%, O 32%"}, {"frequency_cm-1": 335, "symmetry": "B2u (∥ b)", "relative_intensity": 19, "raman_active": false, "kinetic_energy": "O 85%"}, {"frequency_cm-1": 335, "symmetry": "B2g", "relative_intensity": null, "raman_active": true, "kinetic_energy": "O 83%"}, {"frequency_cm-1": 336, "symmetry": "B3u (∥ a)", "relative_intensity": 0, "raman_active": false, "kinetic_energy": "V 67%, O 30%"}, {"frequency_cm-1": 337, "symmetry": "Au", "relative_intensity": null, "raman_active": false, "kinetic_energy": "O 87%", "motion": "bends PO₄ groups"}, {"frequency_cm-1": 342, "symmetry": "B1g", "relative_intensity": null, "raman_active": true, "kinetic_energy": "O 95%", "motion": "bends PO₄ groups"}, {"frequency_cm-1": 352, "symmetry": "B3g", "relative_intensity": null, "raman_active": true, "kinetic_energy": "O 82%"}, {"frequency_cm-1": 356, "symmetry": "Ag", "relative_intensity": null, "raman_active": true, "kinetic_energy": "V 52%, O 42%", "motion": "stretches V–O"}, {"frequency_cm-1": 358, "symmetry": "B1g", "relative_intensity": null, "raman_active": true, "kinetic_energy": "O 79%"}, {"frequency_cm-1": 361, "symmetry": "B3g", "relative_intensity": null, "raman_active": true, "kinetic_energy": "O 90%", "motion": "bends PO₄ groups"}, {"frequency_cm-1": 366, "symmetry": "B1u (∥ c)", "relative_intensity": 0, "raman_active": false, "kinetic_energy": "V 59%, O 38%", "motion": "stretches V–O"}, {"frequency_cm-1": 369, "symmetry": "Au", "relative_intensity": null, "raman_active": false, "kinetic_energy": "O 70%, V 19%"}, {"frequency_cm-1": 370, "symmetry": "B2u (∥ b)", "relative_intensity": 5, "raman_active": false, "kinetic_energy": "O 71%", "motion": "stretches V–O"}, {"frequency_cm-1": 379, "symmetry": "B1g", "relative_intensity": null, "raman_active": true, "kinetic_energy": "O 57%, V 36%", "motion": "stretches V–O"}, {"frequency_cm-1": 379, "symmetry": "B3u (∥ a)", "relative_intensity": 32, "raman_active": false, "kinetic_energy": "V 64%, O 33%"}, {"frequency_cm-1": 379, "symmetry": "B1u (∥ c)", "relative_intensity": 0, "raman_active": false, "kinetic_energy": "V 76%, O 20%", "motion": "stretches V–O"}, {"frequency_cm-1": 382, "symmetry": "B3g", "relative_intensity": null, "raman_active": true, "kinetic_energy": "O 55%, V 40%", "motion": "stretches V–O"}, {"frequency_cm-1": 383, "symmetry": "Au", "relative_intensity": null, "raman_active": false, "kinetic_energy": "O 78%", "motion": "stretches V–O"}, {"frequency_cm-1": 383, "symmetry": "B2u (∥ b)", "relative_intensity": 7, "raman_active": false, "kinetic_energy": "O 72%, V 23%", "motion": "stretches V–O"}, {"frequency_cm-1": 385, "symmetry": "B2g", "relative_intensity": null, "raman_active": true, "kinetic_energy": "V 42%, O 40%, P 18%", "motion": "stretches V–O"}, {"frequency_cm-1": 391, "symmetry": "Au", "relative_intensity": null, "raman_active": false, "kinetic_energy": "O 91%", "motion": "bends PO₄ groups"}, {"frequency_cm-1": 395, "symmetry": "B3u (∥ a)", "relative_intensity": 47, "raman_active": false, "kinetic_energy": "V 67%, O 30%", "motion": "stretches V–O"}, {"frequency_cm-1": 395, "symmetry": "B2u (∥ b)", "relative_intensity": 1, "raman_active": false, "kinetic_energy": "O 93%", "motion": "bends PO₄ groups"}, {"frequency_cm-1": 412, "symmetry": "Au", "relative_intensity": null, "raman_active": false, "kinetic_energy": "O 63%, V 32%", "motion": "stretches V–O"}, {"frequency_cm-1": 413, "symmetry": "B2u (∥ b)", "relative_intensity": 52, "raman_active": false, "kinetic_energy": "O 67%, V 30%", "motion": "stretches V–O"}, {"frequency_cm-1": 414, "symmetry": "B3g", "relative_intensity": null, "raman_active": true, "kinetic_energy": "O 97%", "motion": "stretches V–O"}, {"frequency_cm-1": 414, "symmetry": "B1u (∥ c)", "relative_intensity": 9, "raman_active": false, "kinetic_energy": "O 48%, V 44%"}, {"frequency_cm-1": 416, "symmetry": "B1g", "relative_intensity": null, "raman_active": true, "kinetic_energy": "O 94%", "motion": "stretches V–O"}, {"frequency_cm-1": 442, "symmetry": "Ag", "relative_intensity": null, "raman_active": true, "kinetic_energy": "O 91%", "motion": "bends PO₄ groups"}, {"frequency_cm-1": 444, "symmetry": "B3g", "relative_intensity": null, "raman_active": true, "kinetic_energy": "O 94%", "motion": "bends PO₄ groups"}, {"frequency_cm-1": 445, "symmetry": "B1g", "relative_intensity": null, "raman_active": true, "kinetic_energy": "O 94%"}, {"frequency_cm-1": 445, "symmetry": "B2g", "relative_intensity": null, "raman_active": true, "kinetic_energy": "O 87%", "motion": "bends PO₄ groups"}, {"frequency_cm-1": 454, "symmetry": "B1u (∥ c)", "relative_intensity": 2, "raman_active": false, "kinetic_energy": "O 85%", "motion": "bends PO₄ groups"}, {"frequency_cm-1": 460, "symmetry": "B3u (∥ a)", "relative_intensity": 0, "raman_active": false, "kinetic_energy": "O 86%", "motion": "bends PO₄ groups"}, {"frequency_cm-1": 512, "symmetry": "B2g", "relative_intensity": null, "raman_active": true, "kinetic_energy": "O 89%", "motion": "bends PO₄ groups"}, {"frequency_cm-1": 518, "symmetry": "Ag", "relative_intensity": null, "raman_active": true, "kinetic_energy": "O 83%, P 16%", "motion": "bends PO₄ groups"}, {"frequency_cm-1": 520, "symmetry": "B1u (∥ c)", "relative_intensity": 6, "raman_active": false, "kinetic_energy": "O 77%, P 20%", "motion": "bends PO₄ groups"}, {"frequency_cm-1": 520, "symmetry": "B3u (∥ a)", "relative_intensity": 1, "raman_active": false, "kinetic_energy": "O 84%", "motion": "bends PO₄ groups"}, {"frequency_cm-1": 543, "symmetry": "B2g", "relative_intensity": null, "raman_active": true, "kinetic_energy": "O 84%", "motion": "bends PO₄ groups"}, {"frequency_cm-1": 556, "symmetry": "Ag", "relative_intensity": null, "raman_active": true, "kinetic_energy": "O 82%", "motion": "bends PO₄ groups"}, {"frequency_cm-1": 562, "symmetry": "B3u (∥ a)", "relative_intensity": 0, "raman_active": false, "kinetic_energy": "O 77%", "motion": "bends PO₄ groups"}, {"frequency_cm-1": 563, "symmetry": "B1u (∥ c)", "relative_intensity": 4, "raman_active": false, "kinetic_energy": "O 74%, P 17%", "motion": "bends PO₄ groups"}, {"frequency_cm-1": 574, "symmetry": "Ag", "relative_intensity": null, "raman_active": true, "kinetic_energy": "O 74%, P 22%", "motion": "bends PO₄ groups"}, {"frequency_cm-1": 579, "symmetry": "Au", "relative_intensity": null, "raman_active": false, "kinetic_energy": "O 78%, P 18%", "motion": "bends PO₄ groups"}, {"frequency_cm-1": 579, "symmetry": "B2u (∥ b)", "relative_intensity": 10, "raman_active": false, "kinetic_energy": "O 78%, P 18%", "motion": "bends PO₄ groups"}, {"frequency_cm-1": 582, "symmetry": "B2g", "relative_intensity": null, "raman_active": true, "kinetic_energy": "O 69%, P 27%", "motion": "bends PO₄ groups"}, {"frequency_cm-1": 586, "symmetry": "B3u (∥ a)", "relative_intensity": 0, "raman_active": false, "kinetic_energy": "O 62%, P 28%", "motion": "bends PO₄ groups"}, {"frequency_cm-1": 591, "symmetry": "B1u (∥ c)", "relative_intensity": 0, "raman_active": false, "kinetic_energy": "O 60%, P 29%", "motion": "bends PO₄ groups"}, {"frequency_cm-1": 591, "symmetry": "B3g", "relative_intensity": null, "raman_active": true, "kinetic_energy": "O 79%, P 20%", "motion": "bends PO₄ groups"}, {"frequency_cm-1": 593, "symmetry": "B1g", "relative_intensity": null, "raman_active": true, "kinetic_energy": "O 83%, P 15%", "motion": "bends PO₄ groups"}, {"frequency_cm-1": 598, "symmetry": "Ag", "relative_intensity": null, "raman_active": true, "kinetic_energy": "O 74%, P 25%", "motion": "bends PO₄ groups"}, {"frequency_cm-1": 599, "symmetry": "B3g", "relative_intensity": null, "raman_active": true, "kinetic_energy": "O 75%, P 24%", "motion": "bends PO₄ groups"}, {"frequency_cm-1": 601, "symmetry": "B1g", "relative_intensity": null, "raman_active": true, "kinetic_energy": "O 72%, P 28%", "motion": "bends PO₄ groups"}, {"frequency_cm-1": 603, "symmetry": "B3u (∥ a)", "relative_intensity": 34, "raman_active": false, "kinetic_energy": "O 78%, P 19%", "motion": "bends PO₄ groups"}, {"frequency_cm-1": 613, "symmetry": "B2u (∥ b)", "relative_intensity": 4, "raman_active": false, "kinetic_energy": "O 67%, P 24%", "motion": "bends PO₄ groups"}, {"frequency_cm-1": 617, "symmetry": "Au", "relative_intensity": null, "raman_active": false, "kinetic_energy": "O 68%, P 23%", "motion": "bends PO₄ groups"}, {"frequency_cm-1": 622, "symmetry": "B1u (∥ c)", "relative_intensity": 17, "raman_active": false, "kinetic_energy": "O 78%, P 17%", "motion": "bends PO₄ groups"}, {"frequency_cm-1": 638, "symmetry": "B3u (∥ a)", "relative_intensity": 7, "raman_active": false, "kinetic_energy": "O 67%, P 29%", "motion": "bends PO₄ groups"}, {"frequency_cm-1": 638, "symmetry": "B2g", "relative_intensity": null, "raman_active": true, "kinetic_energy": "O 80%", "motion": "stretches V–O"}, {"frequency_cm-1": 639, "symmetry": "B1u (∥ c)", "relative_intensity": 27, "raman_active": false, "kinetic_energy": "O 81%", "motion": "stretches V–O"}, {"frequency_cm-1": 645, "symmetry": "B2g", "relative_intensity": null, "raman_active": true, "kinetic_energy": "O 82%, P 16%", "motion": "bends PO₄ groups"}, {"frequency_cm-1": 645, "symmetry": "Ag", "relative_intensity": null, "raman_active": true, "kinetic_energy": "O 83%", "motion": "bends PO₄ groups"}, {"frequency_cm-1": 652, "symmetry": "Ag", "relative_intensity": null, "raman_active": true, "kinetic_energy": "O 72%, P 24%", "motion": "bends PO₄ groups"}, {"frequency_cm-1": 656, "symmetry": "B3u (∥ a)", "relative_intensity": 0, "raman_active": false, "kinetic_energy": "O 83%", "motion": "stretches V–O"}, {"frequency_cm-1": 656, "symmetry": "B2g", "relative_intensity": null, "raman_active": true, "kinetic_energy": "O 75%, P 20%", "motion": "bends PO₄ groups"}, {"frequency_cm-1": 658, "symmetry": "B1u (∥ c)", "relative_intensity": 7, "raman_active": false, "kinetic_energy": "O 78%, P 17%", "motion": "bends PO₄ groups"}, {"frequency_cm-1": 970, "symmetry": "B3u (∥ a)", "relative_intensity": 10, "raman_active": false, "kinetic_energy": "O 95%", "motion": "stretches P–O"}, {"frequency_cm-1": 971, "symmetry": "Ag", "relative_intensity": null, "raman_active": true, "kinetic_energy": "O 99%", "motion": "stretches P–O symmetrically"}, {"frequency_cm-1": 972, "symmetry": "B1u (∥ c)", "relative_intensity": 0, "raman_active": false, "kinetic_energy": "O 99%", "motion": "stretches P–O symmetrically"}, {"frequency_cm-1": 972, "symmetry": "B2g", "relative_intensity": null, "raman_active": true, "kinetic_energy": "O 99%", "motion": "stretches P–O symmetrically"}, {"frequency_cm-1": 979, "symmetry": "B3u (∥ a)", "relative_intensity": 0, "raman_active": false, "kinetic_energy": "O 79%, P 21%", "motion": "stretches P–O"}, {"frequency_cm-1": 980, "symmetry": "B1u (∥ c)", "relative_intensity": 49, "raman_active": false, "kinetic_energy": "O 76%, P 24%", "motion": "stretches P–O"}, {"frequency_cm-1": 1002, "symmetry": "Ag", "relative_intensity": null, "raman_active": true, "kinetic_energy": "O 79%, P 20%", "motion": "stretches P–O"}, {"frequency_cm-1": 1005, "symmetry": "B2g", "relative_intensity": null, "raman_active": true, "kinetic_energy": "O 84%, P 16%", "motion": "stretches P–O"}, {"frequency_cm-1": 1005, "symmetry": "Au", "relative_intensity": null, "raman_active": false, "kinetic_energy": "O 59%, P 41%", "motion": "stretches P–O antisymmetrically"}, {"frequency_cm-1": 1005, "symmetry": "B2u (∥ b)", "relative_intensity": 62, "raman_active": false, "kinetic_energy": "O 58%, P 41%", "motion": "stretches P–O antisymmetrically"}, {"frequency_cm-1": 1014, "symmetry": "Ag", "relative_intensity": null, "raman_active": true, "kinetic_energy": "O 60%, P 40%", "motion": "stretches P–O antisymmetrically"}, {"frequency_cm-1": 1015, "symmetry": "B1u (∥ c)", "relative_intensity": 28, "raman_active": false, "kinetic_energy": "O 59%, P 40%", "motion": "stretches P–O antisymmetrically"}, {"frequency_cm-1": 1030, "symmetry": "B3u (∥ a)", "relative_intensity": 8, "raman_active": false, "kinetic_energy": "O 70%, P 29%", "motion": "stretches P–O antisymmetrically"}, {"frequency_cm-1": 1031, "symmetry": "B1g", "relative_intensity": null, "raman_active": true, "kinetic_energy": "O 61%, P 39%", "motion": "stretches P–O antisymmetrically"}, {"frequency_cm-1": 1033, "symmetry": "B3g", "relative_intensity": null, "raman_active": true, "kinetic_energy": "O 61%, P 39%", "motion": "stretches P–O antisymmetrically"}, {"frequency_cm-1": 1035, "symmetry": "Ag", "relative_intensity": null, "raman_active": true, "kinetic_energy": "O 77%, P 23%", "motion": "stretches P–O"}, {"frequency_cm-1": 1036, "symmetry": "B2g", "relative_intensity": null, "raman_active": true, "kinetic_energy": "O 59%, P 41%", "motion": "stretches P–O antisymmetrically"}, {"frequency_cm-1": 1037, "symmetry": "B1u (∥ c)", "relative_intensity": 21, "raman_active": false, "kinetic_energy": "O 81%, P 18%", "motion": "stretches P–O"}, {"frequency_cm-1": 1040, "symmetry": "B3u (∥ a)", "relative_intensity": 12, "raman_active": false, "kinetic_energy": "O 71%, P 28%", "motion": "stretches P–O"}, {"frequency_cm-1": 1042, "symmetry": "B2u (∥ b)", "relative_intensity": 80, "raman_active": false, "kinetic_energy": "O 58%, P 42%", "motion": "stretches P–O antisymmetrically"}, {"frequency_cm-1": 1043, "symmetry": "Au", "relative_intensity": null, "raman_active": false, "kinetic_energy": "O 58%, P 42%", "motion": "stretches P–O antisymmetrically"}, {"frequency_cm-1": 1046, "symmetry": "B3g", "relative_intensity": null, "raman_active": true, "kinetic_energy": "O 58%, P 42%", "motion": "stretches P–O antisymmetrically"}, {"frequency_cm-1": 1049, "symmetry": "B2g", "relative_intensity": null, "raman_active": true, "kinetic_energy": "O 73%, P 27%", "motion": "stretches P–O antisymmetrically"}, {"frequency_cm-1": 1049, "symmetry": "B1g", "relative_intensity": null, "raman_active": true, "kinetic_energy": "O 58%, P 42%", "motion": "stretches P–O antisymmetrically"}, {"frequency_cm-1": 1064, "symmetry": "B1u (∥ c)", "relative_intensity": 2, "raman_active": false, "kinetic_energy": "O 60%, P 39%", "motion": "stretches P–O antisymmetrically"}, {"frequency_cm-1": 1068, "symmetry": "B3u (∥ a)", "relative_intensity": 100, "raman_active": false, "kinetic_energy": "O 59%, P 41%", "motion": "stretches P–O antisymmetrically"}, {"frequency_cm-1": 1100, "symmetry": "Ag", "relative_intensity": null, "raman_active": true, "kinetic_energy": "O 59%, P 41%", "motion": "stretches P–O antisymmetrically"}, {"frequency_cm-1": 1124, "symmetry": "B2g", "relative_intensity": null, "raman_active": true, "kinetic_energy": "O 66%, P 33%", "motion": "stretches P–O antisymmetrically"}, {"frequency_cm-1": 1131, "symmetry": "Ag", "relative_intensity": null, "raman_active": true, "kinetic_energy": "O 69%, P 31%", "motion": "stretches P–O antisymmetrically"}, {"frequency_cm-1": 1150, "symmetry": "B2g", "relative_intensity": null, "raman_active": true, "kinetic_energy": "O 59%, P 41%", "motion": "stretches P–O antisymmetrically"}, {"frequency_cm-1": 1180, "symmetry": "B3u (∥ a)", "relative_intensity": 32, "raman_active": false, "kinetic_energy": "O 67%, P 33%", "motion": "stretches P–O antisymmetrically"}, {"frequency_cm-1": 1214, "symmetry": "B1u (∥ c)", "relative_intensity": 41, "raman_active": false, "kinetic_energy": "O 65%, P 34%", "motion": "stretches P–O antisymmetrically"}]}, "structure": {"cell": {"a": 14.227, "b": 6.569, "c": 7.538}, "sites": [["Sr", "4c", 0.2189, 0.25, 0.1227], ["V", "4a", 0, 0, 0], ["V", "4c", 0.1169, 0.25, 0.6551], ["P", "4c", 0.3099, 0.25, 0.6111], ["P", "4c", 0.4386, 0.25, 0.1461], ["O", "4c", 0.0126, 0.25, 0.4975], ["O", "4c", 0.0551, 0.25, 0.8759], ["O", "4c", 0.2339, 0.25, 0.4656], ["O", "4c", 0.2508, 0.25, 0.7822], ["O", "4c", 0.4902, 0.25, 0.3283], ["O", "8d", 0.1262, 0.5638, 0.6393], ["O", "8d", 0.1264, 0.5611, 0.1014]], "relaxed_in": "r²SCAN+U (U = 1 eV on V)", "starting_structure": "a measured one from the Crystallography Open Database"}, "ground_state": {"method": "r²SCAN+U", "program": "dft", "energy_above_hull_meV_per_atom": 0, "magnetic_order": "ferromagnetic", "kind_of_order_is_decided_in_this_method": false}, "notes_on_the_results": {"notes": ["The Born charges, as means over directions and each element's atoms, are 2.59 for Sr, 3.53 for V, 3.80 for P and −1.92 for O. A line's dipole needn't follow from the mean Born charges, since their principal values run from 2.41 to 4.71 for V, from 2.49 to 4.81 for P and from −4.05 to −0.85 for O.", "The remaining notes are on the crystal's structure and ground state.", "The magnetic order is undecided, since the lowest states are too close to rank with confidence."]}, "run_times": {"this_property": ["r²SCAN+U finite-difference Γ-point phonons with their ground state (56 atoms, 32 k-points, spin-polarised): 74 min on 16 vCPUs (Intel Xeon).", "r²SCAN+U single point with Berry-phase polarisation, 52 runs (56 atoms, 90 k-points, spin-polarised): 71 s to 19 min each on 16 vCPUs (Intel Xeon), summing to 4.9 h.", "HSE06 single point (56 atoms, 18 k-points, spin-polarised): 3.7 h on 16 vCPUs (Intel Xeon).", "HSE06 DFPT permittivity and Born charges with their ground state (56 atoms, 18 k-points, further k-points of its own for the field's response, spin-polarised): 32 min on 32 vCPUs (Intel Xeon).", "Together these used 174 vCPU-hours."]}}